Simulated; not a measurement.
{"fragment": "AlF3", "formula": "AlF3", "face": "Rh(211)", "about": "Part of a network of reactions for the thermal atomic layer deposition of Rh on itself. The slab was cut from the crystal at rev-vdW-DF2's lattice (a = 3.811 Å), and is 8.4 Å thick, with its lowest 50% of atoms held. It has (111) terraces three atoms wide, between (100) steps. In rev-vdW-DF2's tests of this slab with Cl, CO and an adatom, a finer k-mesh than the energies' moved an energy of adsorption by up to 0.02 eV (1.3%), a wider cell (where the site was the same) by 0.006 eV (0.4%), and more held layers by 0.03 eV (1.7%), where the percentages are of those energies' mean size. The clean slab has no moment in rev-vdW-DF2, but r²SCAN+rVV10 has a magnetic state that is 2 meV an atom lower, which isn't used.", "method": "Plane-wave PAW DFT. rev-vdW-DF2 made the structures and vibrations, from starts that learned potentials proposed, and r²SCAN+rVV10, optB88-vdW and RPBE are single points on those structures. optB88-vdW is close kin to rev-vdW-DF2, so their agreement shows little, and RPBE has no dispersion, so it binds large fragments too weakly. A star marks what is adsorbed. Each fragment is alone in its cell on a clean face, where a film that grows is crowded and rough. Energies are electronic, with no zero-point energy unless they say so. The slab is Rh72, with its lowest 36 atoms held, in a cell of 1.07 nm² by 25 Å, with a dipole correction. Its k-mesh is 2×2 shifted for structures and 3×3 for energies, which are extrapolated from a Gaussian smearing of 0.2 eV. Each energy had a search for lower electronic states. rev-vdW-DF2's also tested for a magnet, and the other methods have spin only where it found one. Free molecules and solids were relaxed in rev-vdW-DF2 too, in cells and meshes of their own, and each method has one cutoff for them and the slab. Atoms count as bonded within 1.22 times the sum of their covalent radii plus 0.1 Å, and hollows of different stacking aren't told apart. Wavenumbers are with the slab held still, so by the reduced mass the stretch of a bond to one of its atoms is too low, by up to about half where that atom is much the lighter.", "search": "The learned potential PET-MAD relaxed 112 starts, which were made by docking it at random sites. It then tried 64 changes to the lowest. Another learned potential relaxed 144 more starts. DFT relaxed 4 of the proposed structures.", "known_errors": ["Against 9 binding energies of H, O and small molecules on Ru, Rh and Ir, derived from measurements, the mean absolute error was 0.33 eV (29% of the mean size) in rev-vdW-DF2, 0.49 (43%) in r²SCAN+rVV10, 0.33 (29%) in optB88-vdW and 0.29 (25%) in RPBE. In rev-vdW-DF2, all of them were too strong. RPBE's error is mostly that of NH₃ and two alkanes, which it binds too weakly or not at all. In rev-vdW-DF2, 7 differences between them of over 0.2 eV (0.61 on average) were 25% off, and 100% had the right sign. So rev-vdW-DF2 missed our pass mark (0.2 eV and 25%, with differences under 50% off and 85% right in sign). Trends between faces are barely tested. No measured case had a halogen, a precursor or a large ligand, or was on Mo or a compound.", "In all 26 whole reactions that were checked against tabulated enthalpies (of metal halides, carbonyls and RuO₄), all four methods put the way from the gaseous precursor to the film too far uphill, by a mean 1.6 to 1.9 eV a molecule (47% to 57% of the mean size). Their spread doesn't show this error, and how it's shared among the steps is unknown.", "A random 75 early fragments were searched again, about three times as hard and from another seed. In rev-vdW-DF2 that found a state over 0.1 eV lower (3% of a mean formation energy) in 6 of them, by at most 0.8 eV. The larger ones among them had had about 50 to 65 starts on PET-MAD, where later ones have 112."], "adsorption_energy_eV": {"reaction": "AlF3(g) → AlF3*", "rev-vdW-DF2": -1.71, "r²SCAN+rVV10": -2.24, "optB88-vdW": -1.75, "RPBE": -0.88, "range": "1.36 eV, 83% of their mean size (0.53 eV without RPBE)", "signs": "agree"}, "formation_energy_eV": {"reaction": "Al(solid) + 3 HF(g) → AlF3* + 1.5 H2(g)", "rev-vdW-DF2": -5.43, "r²SCAN+rVV10": -6.03, "optB88-vdW": -5.82, "RPBE": -4.39, "range": "1.64 eV, 30% of their mean size (0.60 eV without RPBE)", "signs": "agree"}, "desorption": {"about": "Whole, by detailed balance with an ideal gas, assuming that every collision sticks with no barrier, on 15 sites a nm². It may react sooner. The adsorbate's atoms vibrate harmonically on a rigid slab, with imaginary modes and those under 50 cm⁻¹ raised to that, which understates the entropy of what is loosely bound.", "°C": [200, 300, 400], "rev-vdW-DF2_zero_point_change_on_adsorbing_eV": 0.01, "free_energy_of_adsorption_at_10_Pa_eV": {"rev-vdW-DF2": [-0.51, -0.27, -0.04], "r²SCAN+rVV10": [-1.04, -0.8, -0.57], "optB88-vdW": [-0.55, -0.32, -0.08], "RPBE": [0.32, 0.56, 0.79]}, "log10_rate_constant_per_s": {"rev-vdW-DF2": [-1.5, 1.5, 3.6], "r²SCAN+rVV10": [-7.1, -3.1, -0.4], "optB88-vdW": [-1.9, 1.1, 3.3], "RPBE": [7.4, 8.8, 9.8], "range": [14.5, 11.9, 10.2], "range_without_RPBE": [5.6, 4.6, 4.0]}}, "in_rev-vdW-DF2": {"bonded": "Al to 4 Rh; F to 1 Rh", "bonds_to_the_slab_Å": {"Al1–Rh(s)": [2.53, 2.9, 2.9, 2.92], "F2–Rh(s)": [2.3]}, "own_bonds_Å": {"Al1–F2": 1.73, "Al1–F3": 1.71, "Al1–F4": 1.71}, "bader_charge_e": -0.07, "bader_charges_e": {"Al1": 2.44, "F2": -0.83, "F3": -0.84, "F4": -0.84}, "work_function_eV": {"clean": 5.15, "with_it": 5.63}, "d_band_centre_of_the_bonded_atoms_when_clean_eV": -1.8, "largest_move_of_a_slab_atom_Å": 0.06, "wavenumbers_cm-1": "58 69 88 110 122 173 213 218 334 583 696 714", "poses_and_their_eV_above_it_on_the_structures_mesh": [["Al to 4 Rh; F to 1 Rh", 0.0], ["Al to 5 Rh; F to 1 Rh (×2)", 0.03], ["Al to 3 Rh; F to 1 Rh (×2)", 0.17], ["Al to 3 Rh; F to 1 Rh (×2)", 0.29]], "structure_Å": "Al1 0.00 0.00 1.15; F2 -0.95 -1.17 2.00; F3 1.64 -0.18 1.61; F4 -0.51 1.57 1.61; Rh(s) -0.28 -0.35 -1.34; Rh(s) 0.06 2.25 -0.68; Rh(s) 2.19 0.50 -0.68; Rh(s) -1.71 -2.09 0.04"}, "run_times": ["a search for a fragment's poses with the learned potential PET-MAD (76 atoms): 591 s on 16 vCPUs (Intel Xeon).", "relaxations with a learned potential, and not DFT (76 atoms): 28 s on one shared H100.", "rev-vdW-DF2 relaxation of a slab, 5 runs (72 to 76 atoms): 34 to 302 s each on 16 vCPUs (AMD EPYC, Intel Xeon).", "rev-vdW-DF2 single point on a slab, with a search for lower electronic states, 4 runs (72 to 76 atoms): 25 to 363 s each on 16 vCPUs (AMD EPYC).", "r²SCAN+rVV10 single point on a slab, with a search for lower electronic states, 2 runs (72 to 76 atoms): 122 to 240 s each on 16 vCPUs (AMD EPYC, Intel Xeon).", "optB88-vdW single point on a slab, with a search for lower electronic states, 2 runs (72 to 76 atoms): 38 to 62 s each on 16 vCPUs (AMD EPYC).", "RPBE single point on a slab, with a search for lower electronic states, 2 runs (72 to 76 atoms): 29 to 136 s each on 16 vCPUs (AMD EPYC, Intel Xeon).", "rev-vdW-DF2 force constants of an adsorbate by finite differences in the DFT code (76 atoms): 374 s on 16 vCPUs (AMD EPYC)."]}